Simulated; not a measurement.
{"formula": "MgMn4Si8O22", "space_group": "P1", "property": "electric field gradients and quadrupole couplings", "method": {"name": "r²SCAN+U (U = 1.7 eV on Mn)", "program": "dft", "known_error": "In our tests on 74 crystals, none a known magnet or with a U, 83 quadrupole couplings lay typically 10% from the measured ones, but small ones can be far off, and in four salts with nearly degenerate d orbitals Fe's Mössbauer splittings were mostly 1.6 to 3 times too large."}, "notes": ["The gradients are for atoms at rest. Vzz is the tensor's principal value of largest size. A coupling is the size of eQVzz/h, for the isotope's tabulated quadrupole moment Q (Stone, IAEA, INDC(NDS)-0833, 2021). A site's number counts its element's sites in the structure's order.", "The gradients are those of the magnetic state, whose order, uneven filling of the orbitals or slight distortion can give a site a gradient or an asymmetry that the structure's symmetry forbids. Where it makes a site's atoms differ, the largest is given. An NQR line leaves out the hyperfine field of that order, which would split it.", "The remaining notes are on the crystal's structure and ground state.", "In our tests on oxides, the gap in r²SCAN with a U missed measured ones by 0.5 eV on average, and was about as often too wide as too narrow.", "r²SCAN+U can choose the wrong magnetic order, or give one to a crystal that really has none."], "caution": "Some of these results are doubtful; see the notes after them.", "values": {"sites": {"Mg": {"Vzz_1e21_V_per_m2": 1.36, "asymmetry": 0.74, "isotope": "25Mg", "quadrupole_coupling_size_MHz": 6.55, "highest_NQR_line_MHz": 1.81}, "Mn1": {"Vzz_1e21_V_per_m2": -7.34, "asymmetry": 0.45, "Vzz_axis": "towards a neighbouring O", "isotope": "55Mn", "quadrupole_coupling_size_MHz": 58.6, "highest_NQR_line_MHz": 17.0}, "Mn2": {"Vzz_1e21_V_per_m2": -1.79, "asymmetry": 0.97, "isotope": "55Mn", "quadrupole_coupling_size_MHz": 14.3, "highest_NQR_line_MHz": 3.79}, "Mn3": {"Vzz_1e21_V_per_m2": 7.29, "asymmetry": 0.23, "Vzz_axis": "at 88° to its shortest bond (to O)", "isotope": "55Mn", "quadrupole_coupling_size_MHz": 58.2, "highest_NQR_line_MHz": 17.3}, "Mn4": {"Vzz_1e21_V_per_m2": -3.97, "asymmetry": 0.7, "Vzz_axis": "towards a neighbouring O", "isotope": "55Mn", "quadrupole_coupling_size_MHz": 31.7, "highest_NQR_line_MHz": 8.81}, "Si1": {"Vzz_1e21_V_per_m2": 1.94, "asymmetry": 0.91}, "Si2": {"Vzz_1e21_V_per_m2": -0.8, "asymmetry": 0.5}, "Si3": {"Vzz_1e21_V_per_m2": 2.53, "asymmetry": 0.83}, "Si4": {"Vzz_1e21_V_per_m2": -3.45, "asymmetry": 0.55}, "Si5": {"Vzz_1e21_V_per_m2": 1.08, "asymmetry": 0.51}, "Si6": {"Vzz_1e21_V_per_m2": -1.5, "asymmetry": 0.92}, "Si7": {"Vzz_1e21_V_per_m2": 1.76, "asymmetry": 0.66}, "Si8": {"Vzz_1e21_V_per_m2": 4.54, "asymmetry": 0.86}, "O1": {"Vzz_1e21_V_per_m2": 9.09, "asymmetry": 0.24, "isotope": "17O", "quadrupole_coupling_size_MHz": 5.62, "highest_NQR_line_MHz": 1.67}, "O2": {"Vzz_1e21_V_per_m2": 6.9, "asymmetry": 0.8, "isotope": "17O", "quadrupole_coupling_size_MHz": 4.27, "highest_NQR_line_MHz": 1.17}, "O3": {"Vzz_1e21_V_per_m2": -5.32, "asymmetry": 0.79, "isotope": "17O", "quadrupole_coupling_size_MHz": 3.29, "highest_NQR_line_MHz": 0.902}, "O4": {"Vzz_1e21_V_per_m2": 5.61, "asymmetry": 0.88, "isotope": "17O", "quadrupole_coupling_size_MHz": 3.47, "highest_NQR_line_MHz": 0.936}, "O5": {"Vzz_1e21_V_per_m2": -7.18, "asymmetry": 0.75, "isotope": "17O", "quadrupole_coupling_size_MHz": 4.44, "highest_NQR_line_MHz": 1.23}, "O6": {"Vzz_1e21_V_per_m2": 8.63, "asymmetry": 0.41, "isotope": "17O", "quadrupole_coupling_size_MHz": 5.34, "highest_NQR_line_MHz": 1.55}, "O7": {"Vzz_1e21_V_per_m2": 9.71, "asymmetry": 0.1, "isotope": "17O", "quadrupole_coupling_size_MHz": 6.01, "highest_NQR_line_MHz": 1.8}, "O8": {"Vzz_1e21_V_per_m2": -5.09, "asymmetry": 0.91, "isotope": "17O", "quadrupole_coupling_size_MHz": 3.15, "highest_NQR_line_MHz": 0.846}, "O9": {"Vzz_1e21_V_per_m2": 4.67, "asymmetry": 0.73, "isotope": "17O", "quadrupole_coupling_size_MHz": 2.89, "highest_NQR_line_MHz": 0.8}, "O10": {"Vzz_1e21_V_per_m2": 8.94, "asymmetry": 0.27, "isotope": "17O", "quadrupole_coupling_size_MHz": 5.53, "highest_NQR_line_MHz": 1.64}, "O11": {"Vzz_1e21_V_per_m2": 8.07, "asymmetry": 0.5, "isotope": "17O", "quadrupole_coupling_size_MHz": 5.0, "highest_NQR_line_MHz": 1.43}, "O12": {"Vzz_1e21_V_per_m2": 7.59, "asymmetry": 0.5, "isotope": "17O", "quadrupole_coupling_size_MHz": 4.7, "highest_NQR_line_MHz": 1.35}, "O13": {"Vzz_1e21_V_per_m2": 8.45, "asymmetry": 0.22, "isotope": "17O", "quadrupole_coupling_size_MHz": 5.23, "highest_NQR_line_MHz": 1.55}, "O14": {"Vzz_1e21_V_per_m2": 5.12, "asymmetry": 0.78, "isotope": "17O", "quadrupole_coupling_size_MHz": 3.17, "highest_NQR_line_MHz": 0.87}, "O15": {"Vzz_1e21_V_per_m2": -7.33, "asymmetry": 0.68, "isotope": "17O", "quadrupole_coupling_size_MHz": 4.54, "highest_NQR_line_MHz": 1.26}, "O16": {"Vzz_1e21_V_per_m2": 6.08, "asymmetry": 0.54, "isotope": "17O", "quadrupole_coupling_size_MHz": 3.76, "highest_NQR_line_MHz": 1.07}, "O17": {"Vzz_1e21_V_per_m2": 7.62, "asymmetry": 0.82, "isotope": "17O", "quadrupole_coupling_size_MHz": 4.72, "highest_NQR_line_MHz": 1.29}, "O18": {"Vzz_1e21_V_per_m2": 4.07, "asymmetry": 0.45, "isotope": "17O", "quadrupole_coupling_size_MHz": 2.52, "highest_NQR_line_MHz": 0.729}, "O19": {"Vzz_1e21_V_per_m2": 7.95, "asymmetry": 0.55, "isotope": "17O", "quadrupole_coupling_size_MHz": 4.92, "highest_NQR_line_MHz": 1.4}, "O20": {"Vzz_1e21_V_per_m2": 7.05, "asymmetry": 0.92, "isotope": "17O", "quadrupole_coupling_size_MHz": 4.36, "highest_NQR_line_MHz": 1.17}, "O21": {"Vzz_1e21_V_per_m2": 5.45, "asymmetry": 0.95, "isotope": "17O", "quadrupole_coupling_size_MHz": 3.38, "highest_NQR_line_MHz": 0.9}, "O22": {"Vzz_1e21_V_per_m2": 8.58, "asymmetry": 0.32, "isotope": "17O", "quadrupole_coupling_size_MHz": 5.31, "highest_NQR_line_MHz": 1.56}}}, "structure": {"cell": {"a": 7.047, "b": 7.551, "c": 8.58, "alpha": 98.99, "beta": 103.59, "gamma": 107.59}, "sites": [["Mg", "1a", -0.0048, -0.0007, -0.0007], ["Mn", "1a", 0.2573, 0.167, 0.793], ["Mn", "1a", 0.4735, 0.4316, 0.5692], ["Mn", "1a", 0.7245, 0.1813, 0.7913], ["Mn", "1a", 0.9618, 0.4318, 0.5768], ["Si", "1a", 0.0876, 0.6024, 0.9682], ["Si", "1a", 0.1288, 0.0165, 0.4101], ["Si", "1a", 0.366, 0.4231, 0.161], ["Si", "1a", 0.3732, 0.787, 0.7969], ["Si", "1a", 0.556, 0.0219, 0.3974], ["Si", "1a", 0.6512, 0.591, 0.9632], ["Si", "1a", 0.8205, 0.8229, 0.5787], ["Si", "1a", 0.835, 0.1827, 0.2156], ["O", "1a", 0.2233, 0.5576, 0.124], ["O", "1a", 0.2212, 0.7894, 0.9165], ["O", "1a", 0.2212, 0.2148, 0.554], ["O", "1a", 0.257, 0.2157, 0.0308], ["O", "1a", 0.2597, 0.5967, 0.6449], ["O", "1a", 0.3069, 0.958, 0.3544], ["O", "1a", 0.4038, 0.3995, 0.3452], ["O", "1a", 0.4273, 0.9888, 0.7493], ["O", "1a", 0.5505, 0.4069, 0.8042], ["O", "1a", 0.5827, 0.5351, 0.1197], ["O", "1a", 0.589, 0.7679, 0.9081], ["O", "1a", 0.6127, 0.0499, 0.2297], ["O", "1a", 0.6189, 0.8522, 0.4647], ["O", "1a", 0.6853, 0.2201, 0.5437], ["O", "1a", 0.754, 0.6084, 0.6066], ["O", "1a", 0.8321, 0.1887, 0.0309], ["O", "1a", 0.9074, 0.6808, 0.0131], ["O", "1a", 0.9218, 0.9859, 0.7533], ["O", "1a", 0.9323, 0.3803, 0.3535], ["O", "1a", 0.9821, 0.0429, 0.2439], ["O", "1a", 0.9929, 0.422, 0.8078], ["O", "1a", 0.9953, 0.8504, 0.4804]], "relaxed_in": "r²SCAN+U (U = 1.7 eV on Mn)", "starting_structure": "a calculated one from the Materials Project"}, "ground_state": {"method": "r²SCAN+U", "program": "dft", "energy_above_hull_meV_per_atom": 56, "magnetic_order": "antiferromagnetic"}, "notes_on_the_results": {"notes": ["By Löwdin's projections, Mn1's d orbitals hold 5.21 electrons, and dxy + dx²−y² − (dxz + dyz)/2 − dz² is −0.03, with z along the axis of Vzz; Mn3's d orbitals hold 5.19 electrons, and dxy + dx²−y² − (dxz + dyz)/2 − dz² is +0.01, with z along the axis of Vzz; Mn4's d orbitals hold 4.98 electrons, and dxy + dx²−y² − (dxz + dyz)/2 − dz² is +0.19, with z along the axis of Vzz. These counts move charge from anions to cations, so they compare only between sites with like neighbours, and to about 0.03 electron. A positive imbalance makes Vzz more positive, but uneven p orbitals, which aren't counted, often outweigh it.", "Where the asymmetry is near 1, Vzz's sign and axis say little.", "The remaining notes are on the crystal's structure and ground state.", "The electrons with a U may settle in several states, and this is the lowest that a search found in this cell."]}, "run_times": {"this_property": ["r²SCAN+U single point with electric field gradients (70 atoms, 48 k-points, spin-polarised): 7.5 min on 16 vCPUs (AMD EPYC).", "r²SCAN+U single point (70 atoms, 48 k-points, spin-polarised): 8.3 min on 16 vCPUs (AMD EPYC).", "Together these used 4.2 vCPU-hours."]}}